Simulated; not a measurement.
{"formula": "Hf0.233Ti0.767N", "space_group": "Fm-3m", "property": "random alloy", "of": {"alloy": "Hf1-xTixN", "x": 0.767}, "method": {"name": "r²SCAN on a special quasirandom cell of 60 atoms, at 0 K and without the entropy of mixing", "program": "The DFT code, and icet 4.0 for the arrangement", "known_error": "We have no test on such alloys, and in our tests on six alloys of two metals, the mixing energy missed the measured or fitted one by 17 meV per atom on average, and by 48 in Cu–Au."}, "notes": ["Neither end member was found to have moments, and the cell was calculated without spin.", "The distances are means over each shared site's 6 nearest atoms.", "The formation energy is relative to hcp Hf, ω-Ti (lower in r²SCAN than its usual form) and N₂ molecules.", "Our list of phases has no other structure of this formula, so none was compared."], "structure": {"cell": {"a": 4.316}, "sites": [[{"Hf": 0.233, "Ti": 0.767}, "4a", 0, 0, 0], ["N", "4b", 0.5, 0.5, 0.5]], "relaxed_in": "r²SCAN", "starting_structure": "one between the relaxed HfN and TiN, both begun in the structure of HfN, which is a measured one from the Crystallography Open Database"}, "values": {"mixing_energy_meV_per_atom": 17.7, "interaction_parameter_eV_per_shared_site": 0.198, "formation_energy_eV_per_atom": -1.91, "density_g_per_cm3": 7.63, "volume_Å3_per_atom": 10.05, "volume_above_vegards_law_percent": 1.1, "mean_nearest_neighbour_distances_Å": {"Hf–N": 2.19, "Ti–N": 2.15}}, "ground_state": {"method": "r²SCAN", "program": "dft", "energy_above_hull_meV_per_atom": 27}, "notes_on_the_results": {"notes": ["Among measured and predicted phases the hull is of TiN (Fm-3m) and HfN (P6_3/mmc), and lies 9 meV per atom below the end members in this structure, from which the mixing energy is taken.", "The mixing energy takes the end members on the cell's own k-points, and would be 17.0 meV per atom with them on their usual meshes. In our tests on small cells of metals, the k-points left errors of up to 4 meV per atom in the mixing energy.", "The structure is the supercell's average, in HfN's symmetry, and the atoms lie up to 0.09 Å from its sites. A learned potential took the relaxation's first steps, and DFT finished it.", "The HfN on the hull lies 39 meV per atom below a measured form, which is in space group Fm-3m (COD 1539063)."]}, "run_times": {"this_property": ["r²SCAN single point, 10 runs (2 atoms): from 1 s (14×14×14 k-mesh, light settings) to 60 s (5,400 k-points) on 4 vCPUs, summing to 1.8 min.", "r²SCAN single point (60 atoms, 180 k-points): 9.9 min on 16 vCPUs (Intel Xeon).", "r²SCAN relaxation, 4 runs (2 atoms): from 4 s (17×17×17 k-mesh, 4 steps) to 23 s (21×21×21 k-mesh, 2 steps) on 4 vCPUs, summing to 42 s.", "r²SCAN relaxation (60 atoms, 80 k-points, 6 steps): 12 min on 16 vCPUs (AMD EPYC).", "r²SCAN single point with band energies, 2 runs (2 atoms): 3 s (13×13×13 k-mesh, bands at 332 k-points) and 5 s (12×12×12 k-mesh, bands at 298 k-points) on 4 vCPUs.", "r²SCAN single point with density of states (2 atoms, 18×18×18 k-mesh): 4 s on 4 vCPUs (Intel Xeon).", "r²SCAN+SOC single point with density of states (2 atoms, 18×18×18 k-mesh): 47 s on 4 vCPUs (Intel Xeon).", "The learned potential PET-MAD, first guess at the structure, which DFT may not use (2 atoms): 11 s on 4 vCPUs (Intel Xeon).", "The learned potential PET-MAD, relaxations of the shaken end members, with the choice of their supercell (60 atoms): 26 s on 4 vCPUs (Intel Xeon).", "icet and the learned potential PET-MAD, search for a special quasirandom structure, and its relaxation to start DFT from (60 atoms): 23 s on 4 vCPUs (Intel Xeon).", "Together these used 6.2 vCPU-hours.", "Of these, the runs added for a random alloy's supercell used 6.1 vCPU-hours.", "Its runs, timed or not, include those on its pure end members."]}}